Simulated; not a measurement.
{"formula": "NaFePO4", "space_group": "Pnma", "property": "phonon spectrum", "method": {"name": "harmonic phonons by finite displacements in r²SCAN+U", "program": "The DFT code for the forces and phonopy 4.13 for the interpolation, with our own scripts for the force constants and sums", "known_error": "In our tests of r²SCAN on magnetic insulators, mostly with a U, the highest optical frequency at Γ, without any longitudinal shift, was typically 1% from the measured one and at worst 35% (17 crystals), and the entropy, which lacks the spins' part, up to 22% too low (4)."}, "notes": ["The force constants are from frozen waves at 8 distinct wavevectors, on a superlattice that is at least 10 Å across.", "The LO–TO splitting is from Born charges and ε∞ found by perturbation theory with PBEsol+U, on the crystal as relaxed in PBEsol+U, with a U of 3.5 eV on Fe, so the longitudinal modes and the highest frequency are less sure than the rest.", "The optical frequencies at Γ are without the shift of the longitudinal modes.", "The sums over the modes are given whether or not the crystal survives to each temperature, and leave out anharmonicity, thermal expansion and the spins' part.", "An instability between the calculated wavevectors could be missed, as could a weak one to a uniform strain.", "The Debye temperature is that of a Debye spectrum with the same mean frequency, and can lie far from the usual one, which rests on the sound waves.", "The dispersion's lines are in the reciprocal axes of the conventional cell, and run from Γ up to the wave that doubles the primitive cell. A point with * is interpolated, which is least sure for the lowest branches, and can make a real mode imaginary. At ζ = 0 the longitudinal modes have their shift for that direction.", "Wavevectors q are in the reciprocal axes of the conventional cell.", "The remaining notes are on the crystal's structure and ground state.", "In our tests on oxides, the gap in r²SCAN with a U missed measured ones by 0.5 eV on average, and was about as often too wide as too narrow.", "r²SCAN+U can choose the wrong magnetic order, or give one to a crystal that really has none."], "caution": "The crystal's structure or ground state is in some doubt; see the notes after the results.", "values": {"has_imaginary_modes": false, "highest_frequency_cm-1": 1142, "optical_frequencies_at_gamma_cm-1": [85, 86, 87, 98, 104, 109, 113, 119, 137, 137, 150, 152, 154, 156, 158, 176, 179, 180, 182, 187, 190, 192, 195, 202, 205, 205, 214, 221, 222, 228, 232, 232, 236, 242, 249, 262, 266, 266, 283, 294, 329, 331, 335, 341, 346, 420, 431, 431, 434, 442, 459, 461, 462, 544, 545, 546, 554, 558, 559, 564, 575, 604, 613, 616, 631, 941, 943, 943, 948, 979, 989, 1005, 1017, 1020, 1034, 1038, 1053, 1054, 1069, 1093, 1120], "highest_longitudinal_frequency_at_gamma_cm-1": 1142, "frequencies_at_zone_boundary_cm-1": {"q = (0, 0, 1/2)": [34, 34, 108, 108, 111, 111, 128, 128, 131, 131, 142, 142, 145, 145, 153, 153, 160, 160, 161, 161, 163, 163, 172, 172, 189, 189, 196, 196, 199, 199, 214, 214, 236, 236, 247, 247, 268, 268, 270, 270, 281, 281, 281, 281, 324, 324, 329, 329, 429, 429, 441, 441, 452, 452, 472, 472, 543, 543, 554, 554, 564, 564, 572, 572, 610, 610, 629, 629, 940, 940, 956, 956, 993, 993, 1004, 1004, 1044, 1044, 1059, 1059, 1063, 1063, 1137, 1137], "q = (1/2, 0, 1/2)": [49, 49, 105, 105, 115, 115, 118, 118, 124, 124, 130, 130, 143, 143, 147, 147, 158, 158, 162, 162, 165, 165, 181, 181, 185, 185, 193, 193, 215, 215, 226, 226, 236, 236, 247, 247, 268, 268, 269, 269, 273, 273, 279, 279, 327, 327, 330, 330, 427, 427, 442, 442, 451, 451, 476, 476, 537, 537, 557, 557, 565, 565, 571, 571, 610, 610, 629, 629, 943, 943, 950, 950, 993, 993, 1005, 1005, 1046, 1046, 1059, 1059, 1063, 1063, 1137, 1137], "q = (1/2, 0, 0)": [63, 63, 66, 66, 89, 89, 107, 107, 115, 115, 124, 124, 142, 142, 148, 148, 165, 165, 175, 175, 180, 180, 185, 185, 196, 196, 206, 206, 214, 214, 219, 219, 232, 232, 240, 240, 250, 250, 267, 267, 276, 276, 309, 309, 337, 337, 356, 356, 430, 430, 436, 436, 444, 444, 466, 466, 545, 545, 556, 556, 558, 558, 572, 572, 607, 607, 626, 626, 943, 943, 948, 948, 992, 992, 1018, 1018, 1036, 1036, 1043, 1043, 1083, 1083, 1121, 1121], "q = (0, 1/2, 0)": [74, 74, 82, 82, 102, 102, 104, 104, 120, 120, 140, 140, 149, 149, 154, 154, 171, 171, 176, 176, 182, 182, 194, 194, 197, 197, 209, 209, 210, 210, 214, 214, 223, 223, 235, 235, 244, 244, 252, 252, 279, 279, 297, 297, 337, 337, 359, 359, 427, 427, 434, 434, 449, 449, 463, 463, 545, 545, 551, 551, 560, 560, 563, 563, 624, 624, 629, 629, 942, 942, 946, 946, 984, 984, 1015, 1015, 1030, 1030, 1033, 1033, 1099, 1099, 1117, 1117], "q = (1/2, 1/2, 0)": [88, 88, 88, 88, 102, 102, 102, 102, 123, 123, 123, 123, 157, 157, 157, 157, 178, 178, 178, 178, 187, 187, 187, 187, 199, 199, 199, 199, 214, 214, 214, 214, 230, 230, 230, 230, 239, 239, 239, 239, 296, 296, 296, 296, 341, 341, 341, 341, 432, 432, 432, 432, 457, 457, 457, 457, 548, 548, 548, 548, 561, 561, 561, 561, 625, 625, 625, 625, 945, 945, 945, 945, 1003, 1003, 1003, 1003, 1032, 1032, 1032, 1032, 1107, 1107, 1107, 1107], "q = (0, 1/2, 1/2)": [92, 92, 108, 108, 129, 129, 133, 133, 137, 137, 142, 142, 144, 144, 156, 156, 158, 158, 165, 165, 173, 173, 179, 179, 186, 186, 193, 193, 211, 211, 215, 215, 227, 227, 228, 228, 252, 252, 264, 264, 270, 270, 283, 283, 323, 323, 332, 332, 431, 431, 440, 440, 463, 463, 466, 466, 546, 546, 548, 548, 563, 563, 564, 564, 619, 619, 628, 628, 939, 939, 954, 954, 992, 992, 1000, 1000, 1043, 1043, 1060, 1060, 1085, 1085, 1116, 1116], "q = (1/2, 1/2, 1/2)": [102, 102, 102, 102, 113, 113, 113, 113, 140, 140, 140, 140, 152, 152, 152, 152, 168, 168, 168, 168, 174, 174, 174, 174, 195, 195, 195, 195, 211, 211, 211, 211, 233, 233, 233, 233, 255, 255, 255, 255, 279, 279, 279, 279, 324, 324, 324, 324, 435, 435, 435, 435, 468, 468, 468, 468, 547, 547, 547, 547, 564, 564, 564, 564, 623, 623, 623, 623, 946, 946, 946, 946, 998, 998, 998, 998, 1046, 1046, 1046, 1046, 1105, 1105, 1105, 1105]}, "dispersion_cm-1": {"(ζ, 0, 0)": {"ζ = 0": [0, 0, 0, 86, 87, 94, 98, 104, 109, 113, 119, 137, 150, 151, 152, 154, 156, 158, 179, 180, 181, 187, 190, 192, 195, 200, 202, 205, 208, 214, 221, 222, 228, 232, 236, 236, 242, 262, 266, 266, 272, 283, 294, 329, 335, 341, 346, 363, 420, 431, 431, 434, 442, 459, 461, 468, 545, 546, 551, 554, 558, 559, 571, 575, 604, 613, 616, 631, 941, 943, 948, 949, 979, 1005, 1017, 1020, 1034, 1037, 1038, 1053, 1069, 1093, 1116, 1120], "ζ = 1/4*": [33, 36, 62, 83, 86, 87, 92, 106, 108, 115, 126, 135, 142, 145, 152, 155, 158, 165, 175, 178, 178, 185, 186, 188, 195, 203, 205, 205, 208, 216, 221, 225, 227, 233, 234, 237, 242, 263, 267, 267, 269, 282, 297, 326, 331, 344, 346, 361, 424, 431, 434, 435, 440, 453, 464, 467, 545, 545, 553, 555, 558, 560, 571, 574, 605, 610, 620, 630, 941, 945, 946, 949, 983, 1002, 1017, 1020, 1035, 1037, 1040, 1049, 1074, 1090, 1118, 1121], "ζ = 1/2": [63, 63, 66, 66, 89, 89, 107, 107, 115, 115, 124, 124, 142, 142, 148, 148, 165, 165, 175, 175, 180, 180, 185, 185, 196, 196, 206, 206, 214, 214, 219, 219, 232, 232, 240, 240, 250, 250, 267, 267, 276, 276, 309, 309, 337, 337, 356, 356, 430, 430, 436, 436, 444, 444, 466, 466, 545, 545, 556, 556, 558, 558, 572, 572, 607, 607, 626, 626, 943, 943, 948, 948, 992, 992, 1018, 1018, 1036, 1036, 1043, 1043, 1083, 1083, 1121, 1121]}, "(0, ζ, 0)": {"ζ = 0": [0, 0, 0, 85, 87, 98, 101, 104, 109, 113, 119, 137, 137, 150, 152, 154, 158, 158, 176, 179, 181, 187, 190, 192, 192, 195, 203, 205, 205, 214, 221, 222, 228, 232, 232, 236, 249, 262, 266, 266, 283, 287, 294, 329, 331, 335, 341, 371, 423, 431, 431, 434, 442, 459, 461, 462, 544, 545, 546, 554, 558, 559, 564, 575, 604, 616, 631, 636, 941, 943, 943, 948, 979, 989, 1005, 1017, 1020, 1034, 1053, 1054, 1069, 1093, 1120, 1125], "ζ = 1/4*": [36, 43, 75, 87, 90, 100, 108, 116, 120, 122, 125, 131, 137, 144, 147, 154, 159, 172, 176, 178, 180, 185, 193, 194, 194, 194, 197, 203, 209, 216, 217, 219, 221, 234, 236, 238, 243, 259, 260, 270, 273, 281, 284, 317, 331, 342, 347, 368, 423, 431, 432, 438, 439, 458, 461, 462, 544, 545, 547, 556, 556, 560, 564, 566, 614, 621, 629, 635, 942, 943, 944, 948, 980, 988, 1006, 1020, 1020, 1033, 1044, 1044, 1080, 1103, 1114, 1124], "ζ = 1/2": [74, 74, 82, 82, 102, 102, 104, 104, 120, 120, 140, 140, 149, 149, 154, 154, 171, 171, 176, 176, 182, 182, 194, 194, 197, 197, 209, 209, 210, 210, 214, 214, 223, 223, 235, 235, 244, 244, 252, 252, 279, 279, 297, 297, 337, 337, 359, 359, 427, 427, 434, 434, 449, 449, 463, 463, 545, 545, 551, 551, 560, 560, 563, 563, 624, 624, 629, 629, 942, 942, 946, 946, 984, 984, 1015, 1015, 1030, 1030, 1033, 1033, 1099, 1099, 1117, 1117]}, "(0, 0, ζ)": {"ζ = 0": [0, 0, 0, 85, 86, 87, 98, 104, 109, 119, 129, 137, 137, 150, 152, 154, 156, 158, 176, 179, 180, 181, 187, 190, 192, 195, 202, 205, 214, 218, 222, 223, 228, 232, 236, 242, 249, 259, 262, 266, 266, 283, 294, 329, 331, 335, 346, 371, 420, 431, 431, 434, 442, 459, 462, 469, 544, 545, 554, 556, 558, 559, 564, 587, 604, 613, 616, 631, 941, 943, 948, 950, 979, 989, 1006, 1017, 1020, 1038, 1053, 1054, 1069, 1093, 1120, 1142], "ζ = 1/4*": [30, 61, 63, 89, 100, 107, 112, 115, 117, 128, 129, 132, 138, 148, 150, 158, 164, 165, 169, 170, 173, 179, 181, 185, 188, 190, 194, 198, 203, 209, 224, 230, 231, 233, 235, 250, 254, 256, 264, 270, 275, 279, 287, 297, 329, 337, 339, 349, 424, 431, 438, 441, 443, 454, 469, 470, 543, 546, 550, 555, 557, 565, 567, 583, 607, 613, 619, 634, 941, 942, 949, 955, 983, 992, 1003, 1022, 1031, 1044, 1045, 1055, 1066, 1083, 1125, 1142], "ζ = 1/2": [34, 34, 108, 108, 111, 111, 128, 128, 131, 131, 142, 142, 145, 145, 153, 153, 160, 160, 161, 161, 163, 163, 172, 172, 189, 189, 196, 196, 199, 199, 214, 214, 236, 236, 247, 247, 268, 268, 270, 270, 281, 281, 281, 281, 324, 324, 329, 329, 429, 429, 441, 441, 452, 452, 472, 472, 543, 543, 554, 554, 564, 564, 572, 572, 610, 610, 629, 629, 940, 940, 956, 956, 993, 993, 1004, 1004, 1044, 1044, 1059, 1059, 1063, 1063, 1137, 1137]}}, "density_of_states": {"bin_width_cm-1": 100, "percent_of_modes": [5, 27, 20, 5, 10, 10, 5, 0, 0, 7, 9, 3]}, "mean_frequency_cm-1": 431, "mean_frequency_by_element_cm-1": {"Na": 195, "Fe": 189, "P": 646, "O": 498}, "debye_temperature_of_the_mean_frequency_K": 827, "widest_gap_cm-1": 303, "branch_groups": [{"branches": 48, "range_cm-1": [0, 371], "kinetic_energy_percent": {"O": 43, "Na": 25, "Fe": 24}}, {"branches": 8, "range_cm-1": [420, 476], "kinetic_energy_percent": {"O": 93}}, {"branches": 8, "range_cm-1": [534, 587], "kinetic_energy_percent": {"O": 75, "P": 24}}, {"branches": 4, "range_cm-1": [604, 636], "kinetic_energy_percent": {"O": 73, "P": 23}}, {"branches": 4, "range_cm-1": [939, 956], "kinetic_energy_percent": {"O": 89, "P": 11}}, {"branches": 12, "range_cm-1": [979, 1142], "kinetic_energy_percent": {"O": 61, "P": 39}}], "zero_point_energy_meV_per_atom": 80.2, "vibrational_free_energy_meV_per_atom": {"50 K": 80, "100 K": 79, "200 K": 70, "298 K": 53, "600 K": -29, "1000 K": -192}, "vibrational_entropy_J_per_K_mol_atoms": {"50 K": 1.1, "100 K": 4.8, "200 K": 12.5, "298 K": 18.9, "600 K": 32.9, "1000 K": 44.7}, "isochoric_heat_capacity_J_per_K_mol_atoms": {"50 K": 2.8, "100 K": 8.1, "200 K": 14.2, "298 K": 17.6, "600 K": 22.1, "1000 K": 23.8}, "isochoric_specific_heat_at_298_K_J_per_g_K": 0.708, "mean_on_site_force_constant_N_per_m": {"Na": 57, "Fe": 157, "P": 1011, "O": 329}, "rms_displacement_along_one_axis_at_298_K_Å": {"Na": 0.113, "Fe": 0.093, "P": 0.069, "O": 0.096}, "rms_displacement_along_one_axis_at_0_K_Å": {"Na": 0.065, "Fe": 0.046, "P": 0.04, "O": 0.059}, "rms_displacement_by_axis_at_298_K_Å": {"Na": {"a": 0.118, "b": 0.117, "c": 0.104}, "Fe": {"a": 0.091, "b": 0.094, "c": 0.093}, "P": {"a": 0.065, "b": 0.076, "c": 0.066}, "O": {"a": 0.099, "b": 0.095, "c": 0.094}}}, "structure": {"cell": {"a": 9.005, "b": 6.854, "c": 5.034}, "sites": [["Na", "4c", 0.1499, 0.25, 0.4707], ["Fe", "4a", 0, 0, 0], ["P", "4c", 0.3245, 0.25, 0.9664], ["O", "4c", 0.1519, 0.25, 0.9557], ["O", "4c", 0.3838, 0.25, 0.2543], ["O", "8d", 0.1204, 0.5673, 0.3203]], "relaxed_in": "r²SCAN+U (U = 2.5 eV on Fe)", "starting_structure": "a measured one from the Crystallography Open Database"}, "ground_state": {"method": "r²SCAN+U", "program": "dft", "energy_above_hull_meV_per_atom": 0, "magnetic_order": "antiferromagnetic"}, "notes_on_the_results": {"notes": ["The zone's boundary is listed only where a wave doubles the cell. The softest mode there has 47% of its kinetic energy on Fe, 28% on O and 18% on Na.", "The forces are those of its calculated antiferromagnetic order at 0 K.", "The remaining notes are on the crystal's structure and ground state.", "The lowest calculated mixture of competing phases rests on the fitted energy of Fe, with which that metal's compounds are usually off by 0.1 eV for each of its atoms, and seldom by over 0.3. Alloys and other metal-rich compounds of Fe are left out in r²SCAN+U, and one of them might lower the mixture."]}, "run_times": {"this_property": ["r²SCAN+U single point, 113 runs (spin-polarised): from 25 s (28 atoms, 64 k-points) to 2.2 min (56 atoms, 32 k-points) on 16 vCPUs, summing to 2.2 h.", "PBEsol+U single point, 2 runs (28 atoms, 36 k-points, spin-polarised): 21 to 26 s each on 4 vCPUs (AMD EPYC).", "PBEsol+U single point (28 atoms, 120 k-points, spin-polarised): 21 s on 16 vCPUs (AMD EPYC).", "PBEsol+U search for the lowest filling of the orbitals (28 atoms, 12 k-points, spin-polarised, light settings): 51 s on 4 vCPUs (AMD EPYC).", "PBEsol+U relaxation (28 atoms, 36 k-points, spin-polarised, 6 steps): 20 s on 16 vCPUs (AMD EPYC).", "PBEsol+U single point with band energies, 2 runs (28 atoms, 120 k-points, spin-polarised): 20 s (bands at 25 k-points) and 34 s (bands at 93 k-points) on 16 vCPUs (AMD EPYC).", "PBEsol+U DFPT permittivity and Born charges with their ground state (28 atoms, 36 k-points, further k-points of its own for the field's response, spin-polarised): 4.2 min on 16 vCPUs (Intel Xeon).", "phonopy, phonon spectrum and thermal properties from given force constants (28 atoms): 5 s on 4 vCPUs (AMD EPYC).", "phonopy, phonon density of states from given force constants (28 atoms): 4 s on 4 vCPUs (AMD EPYC).", "phonopy, phonon dispersion from given force constants (28 atoms): 3 s on 4 vCPUs (AMD EPYC).", "Together these used 37 vCPU-hours."]}}